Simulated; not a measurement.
{"formula": "Mg3N2", "space_group": "Ia-3", "property": "core-level binding energy in X-ray photoemission", "of": {"line": "N 1s"}, "method": {"name": "HSE06 without the valence electrons' spin–orbit coupling, with a core electron taken out of one atom in a supercell of 40 atoms, and the valence electrons relaxed (ΔSCF)", "program": "dft", "known_error": "In our tests without moments, this calculation in HSE06 missed 25 measured lines of B to Ti by 0.45 eV on average, mostly on the low side."}, "notes": ["The hole leaves the supercell charged. The DFT code adds 0.54 eV for its periodic images, with the electrons' permittivity of 4.9 that it gives in r²SCAN.", "Counted from the valence band's top, an energy tells as much of that top as of the atom's charge, and a spectrum that is counted from the Fermi level would lie higher.", "The sites of N are numbered as the structure lists them, and a value without a site is the mean over its atoms.", "The energies are the calculation's own, with no measured line to set their scale. In the supercell, the DFT code's search for a lower state of the electrons was off. Satellites, vibrations and surfaces are left out.", "The remaining notes are on the crystal's structure and ground state.", "The gap in r²SCAN is typically 20 to 30% too narrow, by our tests."], "values": {"binding_energy_from_the_valence_band_top_eV": 393.44, "binding_energy_from_the_valence_band_top_by_site_eV": {"N1": 393.44, "N2": 393.43}, "counted_from": "the valence band's top"}, "structure": {"cell": {"a": 9.932}, "sites": [["Mg", "48e", 0.0978, 0.139, 0.6322], ["N", "8a", 0, 0, 0], ["N", "24d", 0.2808, 0, 0.25]], "relaxed_in": "r²SCAN", "starting_structure": "a calculated one from the Materials Project"}, "ground_state": {"method": "r²SCAN", "program": "dft", "energy_above_hull_meV_per_atom": 0, "magnetic_order": "none"}, "notes_on_the_results": {"notes": ["The same calculation in plain r²SCAN gives a mean of 394.44 eV. Part of that difference is the core's own, and alike in all of the element's crystals."]}, "run_times": {"this_property": ["HSE06 single point (40 atoms, 2×2×2 k-mesh): 35 s on 16 vCPUs (AMD EPYC).", "r²SCAN DFPT permittivity and Born charges with their ground state (40 atoms, 32 k-points, 432-point k-mesh for the field's response in a reduced basis): 4.8 min on 16 vCPUs (AMD EPYC).", "pydefect, image-charge correction: 2 s on 4 vCPUs (AMD EPYC).", "HSE06 ΔSCF core-level binding energy from a ground state and a spin-polarised core-hole run, 2 runs (40 atoms, 2×2×2 k-mesh): 2.0 to 3.5 min each on 16 vCPUs (AMD EPYC).", "r²SCAN single point (40 atoms, 2×2×2 k-mesh): 4 s on 4 vCPUs (AMD EPYC).", "r²SCAN ΔSCF core-level binding energy from a ground state and a spin-polarised core-hole run, 2 runs (40 atoms, 2×2×2 k-mesh): 15 s each on 16 vCPUs (AMD EPYC).", "Together these used 3.0 vCPU-hours."]}}